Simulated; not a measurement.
{"formula": "Sr3CaPo4", "space_group": "Cmmm", "property": "orbital make-up of the electronic states", "method": {"name": "r²SCAN+rVV10, with Löwdin's projections of the states", "program": "our DFT code", "known_error": "In our tests on 61 crystals, our DFT code and VASP agreed within 0.05 eV on a centre and 1 point on a share nine times in ten, but another choice of orbitals often changes a share by 10 to 60% of itself, and typically moves a centre by 0.1 eV, or by 0.3 for an early metal's d and 0.7 for a metal's p."}, "notes": ["Our DFT code projects the states on free atoms' orbitals, made orthogonal by Löwdin's method, and our own script averages over energy, so counts and shares are approximate.", "A shell's centre is the mean energy of the middle 80% of its filled states, over all its element's atoms, and its marks are the means around their 10% and 90% points. Its count includes its share of the bonds, so a formally empty shell has one too.", "Energies are from the valence-band top, and states are counted down to −17 eV. A shell may have gaps between its marks, so its centre is a mean and needn't be a level. Weight in a distant band can pull a mark far out, and the centre too.", "The shares of the highest filled and the lowest empty state are means over any states that are degenerate with them. Those within 0.3 eV can differ, since a flatter band nearby can outweigh that state.", "The rest of the states lies in shells that aren't named, such as most elements' outer s, or in no orbital, as between the atoms. Most metals' empty p shells aren't projected on, so their neighbours' counts and shares take in part of that weight.", "The empty d shells of Sr and Ca are projected on for the shares, and not for the counts.", "The d shells of Sr and Ca are wide enough to take in part of the neighbours' states, so their weight in the filled states can be too high.", "These states are calculated without spin–orbit coupling, which would split Po 6p.", "The remaining notes are on the crystal's structure and ground state.", "Nearly all the compounds of Po from which the hull is built are copies of like elements' compounds, so a missing competing phase is likelier than usual.", "Without spin–orbit coupling, the gap in r²SCAN+rVV10 of a compound of Pb, Bi or Po can be far wider than the real one, as it is in PbTe and Bi₂Te₃.", "With spin–orbit coupling a gap in r²SCAN+rVV10 is usually too narrow, so it needn't be nearer the real one than the gap without."], "structure": {"cell": {"a": 9.528, "b": 13.473, "c": 4.763}, "sites": [["Sr", "2a", 0, 0, 0], ["Sr", "4f", 0.25, 0.25, 0.5], ["Ca", "2b", 0.5, 0, 0], ["Po", "4h", 0.2584, 0, 0.5], ["Po", "4i", 0, 0.2542, 0]], "relaxed_in": "r²SCAN+rVV10", "starting_structure": "a guess, made by putting other elements into another crystal's structure, with its cell estimated from like compounds, by learned potentials and a fit to DFT's volumes"}, "values": {"filled_shells": {"Po 6p": {"electrons_per_atom": 5.4, "centre_eV": -1.47, "lower_mark_eV": -2.5, "upper_mark_eV": -0.7}}, "shares_within_0.3_eV_of_the_valence_band_top_percent": {"Po 6p": 93, "Sr 4d": 5, "Ca 3d": 1, "the rest": 1}, "shares_within_0.3_eV_of_the_conduction_band_bottom_percent": {"Sr 4d": 73, "Ca 3d": 21, "Po 6p": 3, "the rest": 4}, "shares_of_the_highest_filled_state_percent": {"Po 6p": 99, "the rest": 1}, "shares_of_the_lowest_empty_state_percent": {"Sr 4d": 76, "Ca 3d": 20, "the rest": 3}}, "ground_state": {"method": "r²SCAN+rVV10", "program": "our DFT code", "energy_above_hull_meV_per_atom": 7, "magnetic_order": "none"}, "run_times": {"this_property": ["Our DFT code, r²SCAN+rVV10 single point with density of states, 2 runs (8 atoms, 96 k-points, 588-point k-mesh for the density of states): 28 to 38 s each on 16 vCPUs (Intel Xeon).", "Of these, the runs added for the analysis of the shells (methods run: r²SCAN+rVV10) used 7.5 vCPU-minutes.", "Of these, the runs added for the analysis of the band edges (methods run: r²SCAN+rVV10) used 10 vCPU-minutes.", "A calculation may also rest on runs that weren't added for it."]}}